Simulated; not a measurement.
{"formula": "Cs3Sn2I9", "space_group": "P-3m1", "property": "Bader charges", "method": {"name": "r²SCAN+rVV10, with Bader's analysis of the density", "program": "our DFT code", "known_error": "In our tests on over 100 crystals, our DFT code's and VASP's mean charges of an element differed by 0.01 e in the median, and by about 0.3 e at most, in perchlorates, where our DFT code's match a calculation with all the electrons."}, "notes": ["A Bader charge is not an oxidation state: in a salt it's usually smaller, and in an alloy it also counts how the atoms share the space.", "Our own script averages the atoms' charges, and gives any maximum of the density on a bond between two like atoms of a non-metal or metalloid to those atoms.", "Electrons between the atoms, as in an electride, count as an atom's unless the density has a maximum there.", "The values leave out spin–orbit coupling."], "caution": "The crystal's structure or ground state is in some doubt; see the notes after the results.", "values": {"mean_charges_e": {"Cs": 0.85, "Sn": 1.1, "I": -0.53}, "mean_basin_volumes_Å3": {"Cs": 41.8, "Sn": 20.4, "I": 49.8}}, "structure": {"cell": {"a": 8.328, "c": 10.232}, "sites": [["Cs", "1a", 0, 0, 0], ["Cs", "2d", "1/3", "2/3", 0.3377], ["Sn", "2d", "1/3", "2/3", 0.8151], ["I", "3e", 0.5, 0, 0], ["I", "6i", 0.1657, 0.8343, 0.6641]], "relaxed_in": "r²SCAN+rVV10", "starting_structure": "a calculated one from the Alexandria database"}, "ground_state": {"method": "r²SCAN+rVV10", "program": "our DFT code", "energy_above_hull_meV_per_atom": 4, "magnetic_order": "none"}, "notes_on_the_results": {"notes": ["The remaining notes are on the crystal's structure and ground state.", "The ground state's bands, in r²SCAN+rVV10, touch or overlap only slightly, and that functional can close a real gap."]}, "run_times": {"this_property": ["Our DFT code, r²SCAN+rVV10 single point with Bader charges (14 atoms, 100 k-points): 19 s on 16 vCPUs (Intel Xeon)."]}}